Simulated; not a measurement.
{"formula": "MnGa2Se4", "space_group": "P-42m", "property": "altermagnetism and spin splitting", "method": {"name": "r²SCAN+rVV10", "program": "dft", "known_error": "Its classing of a given order agreed with a second analysis for all 137 antiferromagnets in our tests, so it is as sure as the calculated order and structure."}, "notes": ["In the calculated order, spins are opposed in all of the Mn–Mn pairs at 5.44 Å and in none at 5.80 Å. The real crystal's pattern can be another.", "The remaining notes are on the crystal's structure and ground state.", "Without a U, the gap in r²SCAN+rVV10 of a compound with moments on an open d shell can be several times too narrow.", "r²SCAN+rVV10 can choose the wrong magnetic order, or give one to a crystal that really has none."], "caution": "The crystal's structure or ground state is in some doubt; see the notes after the results.", "values": {"is_altermagnet": false, "largest_spin_moment_within_a_sphere_μB": 4.24}, "measured": ["Measured on Mn(GaSe2)2 (I-4): ordered moment 4.8 μB (for Mn, neutron powder diffraction at 4.2 and 3 K)."], "structure": {"cell": {"a": 5.443, "c": 5.796}, "sites": [["Mn", "1a", 0, 0, 0], ["Ga", "2f", 0.5, 0, 0.5], ["Se", "4n", 0.2687, 0.2687, 0.2469]], "relaxed_in": "r²SCAN+rVV10", "starting_structure": "a calculated one from the Alexandria database"}, "ground_state": {"method": "r²SCAN+rVV10", "program": "dft", "energy_above_hull_meV_per_atom": 11, "magnetic_order": "antiferromagnetic"}, "notes_on_the_results": {"notes": ["It isn't an altermagnet, since a translation takes one spin's atoms to the other's, which makes the two spins' bands the same at every k-point. None of the orders that were searched is one.", "The remaining notes are on the crystal's structure and ground state.", "The crystal lies 11 meV per atom above another structure of this formula, a measured one (COD 7222755) in space group I-4."]}}